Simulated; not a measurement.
{"material": "amorphous SiO₂/largely crystalline HfO₂ with an oxide layer of 50% P and 50% Y", "family": "dipole layers between amorphous silica and largely crystalline hafnia", "design": {"dopant": "P", "codopant": "Y", "share": 50}, "added_cations_1e14_per_cm2": {"P": 3.63, "Y": 3.63}, "method": "Learned potentials made this structure. NEP89 quenched the two films, and PET-MAD relaxed them, and then, with every mass set to 25 u, melted the middle of the stack at 5000 K, held it at 3200 K for 4.5 ps, cooled it to 1400 K in 9 ps and then to 100 K, and relaxed it. r²SCAN at 500 eV (PAW, Γ point, dipole correction) then relaxed it for up to 12 steps, towards 0.12 eV/Å. Atoms tagged 0 stayed where the potentials put them, and those tagged 2 moved as one body. A threshold shift is the vacuum step of a blank, which is the same stack with a layer of HfO₂, less this stack's. In trials with P alone, no chain of bonds joined the silica to the hafnia in 3 of 16 cells. The shift of such a cell is that of two separate faces with the oxide between them, and not of a bonded gate stack.", "check_against_measurements": "This method missed its check: for six elements, differences between mean shifts were 0.32 V off, where 0.25 was allowed and predicting no change gives 0.44. That supports a large change's direction, and not its size. The other quantities are unchecked. No measured shift was compared for P. Measured with Y alone, in other stacks: −0.14 V for 0.1 nm of its oxide, and −0.22 V for 0.7 nm (Zheng et al., IEEE Transactions on Electron Devices, 2022).", "limits": "There is no silicon channel, gate metal or fixed charge, and the layer was put at the interface by hand. The potentials have no explicit long-range electrostatics. PET-MAD's energies favour large dipoles more than r²SCAN's do, so it probably exaggerates differences between layers. The slab's free faces can set its gap.", "note": "This is one small glass. Its step scatters by about 0.8 V from glass to glass, so only the mean of many is a prediction. A state's shares are as the DFT code divides it among the atoms, and another division would give other shares.", "caution": "Some of these results are doubtful; see the notes after them.", "zero_of_the_shifts": "The blank only adds HfO₂ to HfO₂, which should shift nothing, yet its vacuum step lies 0.26 ± 0.05 V from that of the stack with no layer, for an unknown cause. So the zero of these shifts is unsure by about that much, and those from the blank were mostly more negative than the measured ones.", "threshold_shift_of_all_cells_V": {"mean": -0.352, "standard_error": 0.103, "cells": 126, "mean_from_the_stack_with_no_layer": -0.091}, "r2SCAN": {"vacuum_step_hafnia_less_silica_eV": -1.603, "slab_gap_eV": 4.32, "highest_filled_state_shares": {"O": 0.92, "Si": 0.0, "Hf": 0.0, "P": 0.01, "Y": 0.06}, "lowest_empty_state_shares": {"O": 0.4, "Si": 0.0, "Hf": 0.59, "P": 0.0, "Y": 0.0}, "threshold_shift_V": 0.373, "largest_force_left_eV_per_angstrom": 0.087, "dopants": {"P": {"effective_coordination_number": 3.93, "oxygen_bond_angstrom": 1.537, "share_of_its_oxygens_on_Si": 0.07, "share_of_its_oxygens_on_Hf": 0.47}, "Y": {"effective_coordination_number": 4.76, "oxygen_bond_angstrom": 2.216, "share_of_its_oxygens_on_Si": 0.05, "share_of_its_oxygens_on_Hf": 0.62}}, "Si_O_Si_bridges": 47, "oxygens_on_one_Si": 2, "O_O_bonds": 0}, "structure_from_the_learned_potentials": {"cell_angstrom": [10.5, 10.5, 30.0], "elements": "O Si O O Si Si O O O O O Si O Si O Si O O Si O O O O Si Si O Si O Si O Si O O O Si Si O O Si O O O Si O Si O Si Si Si O O O Si Si O O O Si O O O O O O O Si O O O O O O O O O Hf Hf O O O O O O O O Hf O O O O O O O Hf O O O O O O Hf Hf O O O O Hf O Hf Hf O O O Hf Hf O O O O Hf O O O Hf O Hf O O O Hf Hf Hf O Hf O Hf O Hf Hf Hf Hf O O Hf O P O O O Y O P Y P O O O O O Y O O O Y O O P O", "tags": "100000110010011000101101101111001010101110010001001100001110001000001010212211122222122112221212211112211111122111121221112122222222221111221111111111111111111111111111", "positions_angstrom": [[8.418, 9.337, 9.727], [5.124, 1.172, 6.318], [5.323, 3.706, 8.656], [8.865, 1.651, 6.021], [7.66, 2.62, 6.54], [10.136, 1.412, 6.991], [8.228, 0.849, 12.727], [3.95, 0.297, 10.506], [8.237, 4.099, 6.287], [4.528, 6.225, 8.662], [1.943, 1.587, 15.205], [8.641, 9.618, 8.148], [7.549, 8.554, 5.296], [4.791, 1.344, 11.383], [3.727, 2.512, 11.752], [0.167, 6.698, 8.682], [8.772, 8.165, 7.446], [3.753, 8.69, 9.123], [2.898, 9.996, 9.565], [9.89, 0.076, 7.869], [10.115, 4.087, 10.336], [5.528, 0.804, 12.738], [0.75, 8.021, 7.886], [9.78, 7.072, 11.643], [1.113, 9.508, 12.13], [2.434, 0.303, 8.182], [7.414, 8.432, 10.641], [8.194, 7.243, 11.407], [2.561, 3.337, 10.981], [3.27, 4.411, 10.029], [5.025, 7.752, 8.706], [9.002, 6.321, 5.477], [6.017, 1.858, 10.412], [10.246, 2.674, 8.019], [9.621, 1.404, 12.091], [6.013, 2.256, 8.853], [0.344, 0.423, 12.468], [3.163, 4.462, 7.258], [10.493, 2.658, 9.639], [1.62, 4.094, 12.065], [6.772, 9.341, 11.785], [3.552, 1.296, 5.938], [1.809, 5.321, 6.956], [0.455, 6.962, 19.029], [9.44, 5.14, 6.506], [1.423, 5.681, 8.509], [2.34, 0.419, 6.572], [0.004, 4.222, 11.929], [8.935, 7.883, 5.837], [7.305, 10.165, 7.423], [1.656, 9.61, 10.563], [9.83, 2.932, 12.677], [4.047, 4.688, 8.65], [1.264, 8.144, 6.336], [5.156, 1.198, 7.956], [0.493, 4.634, 6.236], [6.225, 7.839, 9.763], [6.903, 10.449, 12.923], [9.592, 1.556, 10.452], [9.471, 5.82, 7.983], [0.996, 1.225, 6.166], [10.416, 8.448, 5.433], [10.03, 5.678, 12.449], [2.024, 6.709, 6.09], [6.22, 2.295, 5.828], [6.49, 9.203, 6.375], [7.465, 2.416, 8.144], [5.609, 8.139, 7.23], [10.458, 7.03, 10.196], [2.268, 9.375, 6.049], [1.571, 2.406, 10.048], [5.518, 10.246, 5.64], [4.383, 5.13, 24.654], [5.582, 6.799, 19.083], [6.868, 10.379, 22.886], [8.343, 3.38, 24.273], [9.601, 6.991, 20.617], [8.308, 8.476, 20.453], [2.982, 8.568, 20.179], [1.618, 3.376, 22.887], [4.385, 8.628, 24.651], [6.865, 3.381, 22.891], [9.59, 3.388, 22.686], [4.386, 1.629, 24.651], [8.271, 5.318, 20.416], [5.753, 5.13, 23.181], [4.343, 10.382, 22.694], [5.45, 0.03, 19.088], [2.953, 5.174, 20.936], [1.618, 6.876, 22.89], [1.943, 1.624, 24.701], [9.638, 1.632, 24.639], [8.207, 1.762, 20.798], [0.504, 5.127, 23.173], [2.24, 9.115, 16.826], [7.197, 8.631, 24.702], [1.942, 5.124, 24.703], [0.185, 1.623, 21.021], [5.369, 8.639, 21.023], [6.233, 2.568, 15.068], [1.489, 1.735, 19.473], [0.507, 8.626, 23.17], [4.339, 6.882, 22.695], [6.572, 1.619, 17.204], [0.373, 10.313, 19.126], [8.002, 3.379, 18.688], [6.765, 1.624, 19.34], [5.483, 1.66, 21.031], [1.548, 8.722, 18.836], [0.508, 1.626, 23.17], [7.198, 1.629, 24.701], [2.227, 9.115, 13.198], [0.244, 3.457, 19.157], [9.364, 10.36, 20.527], [4.115, 3.378, 20.622], [1.943, 8.628, 24.701], [5.03, 8.326, 14.765], [6.867, 6.879, 22.891], [1.62, 10.377, 22.884], [1.569, 5.098, 19.475], [2.743, 3.433, 19.046], [1.28, 1.655, 17.408], [9.636, 5.132, 24.647], [9.296, 3.454, 20.524], [9.638, 8.628, 24.642], [8.344, 6.878, 24.274], [4.338, 3.385, 22.696], [9.59, 6.88, 22.685], [7.196, 5.129, 24.704], [3.088, 3.375, 24.28], [8.344, 10.378, 24.271], [5.755, 1.629, 23.179], [9.594, 10.38, 22.685], [3.09, 10.376, 24.277], [0.282, 8.646, 21.058], [6.664, 5.086, 19.214], [2.958, 1.629, 20.88], [4.188, 6.855, 20.508], [3.09, 6.876, 24.28], [5.756, 8.63, 23.179], [4.144, 10.389, 20.546], [2.996, 6.229, 18.57], [5.522, 5.113, 21.008], [2.944, 0.543, 16.728], [5.471, 3.437, 19.101], [5.459, 1.801, 16.123], [2.888, 0.261, 18.751], [4.217, 2.525, 16.721], [7.187, 7.204, 15.36], [3.669, 4.802, 16.885], [10.078, 2.494, 15.772], [7.496, 6.141, 16.521], [6.736, 8.747, 18.939], [1.063, 2.52, 16.088], [0.236, 5.174, 21.066], [4.776, 0.452, 15.762], [6.456, 9.082, 16.759], [3.218, 6.066, 15.374], [7.898, 6.796, 17.847], [8.105, 3.123, 16.372], [8.549, 5.229, 15.934], [1.633, 3.899, 16.322], [10.427, 8.366, 12.334], [2.915, 8.009, 14.905], [6.275, 5.212, 16.91], [8.073, 0.074, 18.989], [6.371, 8.626, 15.348], [7.098, 9.629, 14.376]]}, "structure_after_r2SCAN": {"cell_angstrom": [10.5, 10.5, 30.0], "elements": "O Si O O Si Si O O O O O Si O Si O Si O O Si O O O O Si Si O Si O Si O Si O O O Si Si O O Si O O O Si O Si O Si Si Si O O O Si Si O O O Si O O O O O O O Si O O O O O O O O O Hf Hf O O O O O O O O Hf O O O O O O O Hf O O O O O O Hf Hf O O O O Hf O Hf Hf O O O Hf Hf O O O O Hf O O O Hf O Hf O O O Hf Hf Hf O Hf O Hf O Hf Hf Hf Hf O O Hf O P O O O Y O P Y P O O O O O Y O O O Y O O P O", "tags": "100000110010011000101101101111001010101110010001001100001110001000001010212211122222122112221212211112211111122111121221112122222222221111221111111111111111111111111111", "positions_angstrom": [[8.396, 9.382, 9.731], [5.124, 1.172, 6.318], [5.323, 3.706, 8.656], [8.865, 1.651, 6.021], [7.66, 2.62, 6.54], [10.136, 1.412, 6.991], [8.118, 1.119, 12.56], [3.896, 0.332, 10.499], [8.237, 4.099, 6.287], [4.528, 6.225, 8.662], [1.724, 2.441, 15.123], [8.641, 9.618, 8.148], [7.549, 8.554, 5.296], [4.703, 1.415, 11.351], [3.655, 2.574, 11.741], [0.167, 6.698, 8.682], [8.772, 8.165, 7.446], [3.753, 8.69, 9.123], [2.885, 9.996, 9.548], [9.89, 0.076, 7.869], [10.116, 4.193, 10.297], [5.422, 0.943, 12.725], [0.75, 8.021, 7.886], [9.761, 7.169, 11.639], [1.055, 9.648, 12.049], [2.434, 0.303, 8.182], [7.376, 8.525, 10.668], [8.172, 7.364, 11.456], [2.518, 3.422, 10.976], [3.262, 4.458, 10.021], [5.025, 7.752, 8.706], [9.002, 6.321, 5.477], [5.97, 1.873, 10.408], [10.246, 2.674, 8.019], [9.559, 1.559, 12.005], [6.013, 2.256, 8.853], [0.222, 0.519, 12.382], [3.163, 4.462, 7.258], [10.478, 2.75, 9.618], [1.604, 4.229, 12.04], [6.754, 9.474, 11.8], [3.552, 1.296, 5.938], [1.809, 5.321, 6.956], [0.233, 7.99, 18.985], [9.44, 5.14, 6.506], [1.423, 5.681, 8.509], [2.34, 0.419, 6.572], [-0.01, 4.341, 11.893], [8.935, 7.883, 5.837], [7.305, 10.165, 7.423], [1.596, 9.654, 10.492], [9.826, 3.05, 12.626], [4.047, 4.688, 8.65], [1.264, 8.144, 6.336], [5.156, 1.198, 7.956], [0.493, 4.634, 6.236], [6.198, 7.893, 9.795], [6.847, 10.695, 12.824], [9.527, 1.677, 10.38], [9.471, 5.82, 7.983], [0.996, 1.225, 6.166], [10.416, 8.448, 5.433], [9.991, 5.773, 12.44], [2.024, 6.709, 6.09], [6.22, 2.295, 5.828], [6.49, 9.203, 6.375], [7.465, 2.416, 8.144], [5.609, 8.139, 7.23], [10.408, 7.07, 10.179], [2.268, 9.375, 6.049], [1.536, 2.48, 10.057], [5.518, 10.246, 5.64], [4.139, 6.183, 24.6], [5.376, 7.799, 19.023], [6.624, 11.432, 22.832], [8.098, 4.433, 24.219], [9.374, 8.012, 20.561], [8.096, 9.505, 20.414], [2.754, 9.592, 20.176], [1.374, 4.429, 22.833], [4.141, 9.681, 24.596], [6.621, 4.434, 22.837], [9.346, 4.441, 22.632], [4.142, 2.682, 24.597], [8.058, 6.326, 20.415], [5.509, 6.183, 23.127], [4.099, 11.434, 22.64], [5.221, 1.046, 19.05], [2.717, 6.192, 20.902], [1.374, 7.929, 22.836], [1.699, 2.677, 24.647], [9.394, 2.685, 24.585], [7.975, 2.778, 20.797], [0.26, 6.18, 23.118], [2.024, 10.037, 16.81], [6.953, 9.684, 24.648], [1.698, 6.177, 24.648], [-0.037, 2.675, 20.957], [5.148, 9.67, 20.962], [6.05, 3.406, 15.022], [1.266, 2.759, 19.394], [0.263, 9.678, 23.116], [4.095, 7.935, 22.641], [6.376, 2.55, 17.197], [0.14, 11.359, 19.078], [7.793, 4.348, 18.699], [6.544, 2.644, 19.328], [5.245, 2.705, 20.985], [1.327, 9.758, 18.826], [0.264, 2.679, 23.116], [6.954, 2.682, 24.647], [2.207, 9.45, 13.117], [0.036, 4.484, 19.095], [9.145, 11.394, 20.483], [3.882, 4.407, 20.569], [1.699, 9.681, 24.647], [4.89, 9.166, 14.887], [6.623, 7.932, 22.837], [1.376, 11.43, 22.83], [1.345, 6.147, 19.433], [2.527, 4.478, 18.966], [1.108, 2.622, 17.331], [9.392, 6.185, 24.593], [9.086, 4.459, 20.474], [9.394, 9.681, 24.588], [8.1, 7.931, 24.22], [4.094, 4.438, 22.642], [9.346, 7.934, 22.631], [6.952, 6.182, 24.65], [2.844, 4.428, 24.226], [8.1, 11.431, 24.217], [5.511, 2.682, 23.125], [9.349, 11.433, 22.631], [2.846, 11.429, 24.223], [0.066, 9.68, 20.995], [6.468, 6.095, 19.204], [2.724, 2.663, 20.799], [3.955, 7.869, 20.433], [2.846, 7.928, 24.226], [5.512, 9.683, 23.125], [3.907, 11.403, 20.49], [2.799, 7.274, 18.578], [5.29, 6.141, 20.96], [2.737, 1.443, 16.658], [5.225, 4.469, 19.036], [5.282, 2.657, 16.09], [2.647, 1.222, 18.704], [4.027, 3.37, 16.675], [7.005, 7.936, 15.424], [3.534, 5.588, 16.974], [9.891, 3.417, 15.7], [7.392, 6.943, 16.582], [6.511, 9.763, 18.945], [0.882, 3.436, 15.983], [0.017, 6.212, 21.012], [4.622, 1.292, 15.773], [6.446, 9.953, 16.759], [3.252, 6.828, 15.437], [7.731, 7.625, 17.908], [7.915, 4.004, 16.345], [8.493, 6.086, 16.014], [1.49, 4.798, 16.171], [10.454, 8.446, 12.311], [2.786, 8.725, 15.009], [6.194, 5.99, 16.934], [7.847, 1.102, 18.969], [6.267, 9.374, 15.404], [7.106, 10.162, 14.361]]}, "notes_on_the_results": {"known_limit": "The melt's height was fixed by an assumed volume for each oxide, mostly near its crystal's, so the added thickness largely repeats that input, and says little about which volumes suit a glass. Also, the blank's own HfO₂ opens about two Si–O–Si bridges a cell, and leaves about four more oxygens on one Si, so a gain in bridges against the blank needn't mean that a layer makes any. "}, "run_times": ["melt and quench of 2 cells with the learned potential PET-MAD, 64 runs (168 atoms): 2,067 to 4,628 s each on 4 vCPUs (AMD EPYC, Intel Xeon).", "r²SCAN relaxation, 128 runs (168 atoms): 126 to 1,154 s each on 16 vCPUs (AMD EPYC, Intel Xeon).", "HSE06 single point, 4 runs (168 atoms): 426 to 1,003 s each on 16 vCPUs (AMD EPYC, Intel Xeon)."]}